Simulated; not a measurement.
{"formula": "Ba2InMoO6", "space_group": "I4/mmm", "property": "surface energy and band edges", "of": {"face": "(1 0 1)", "termination": "half a plane of In, with BaO3 at 1.23 Å beneath it as cut"}, "method": {"name": "r²SCAN+U (U = 2.7 eV on Mo) on a slab", "program": "dft", "known_error": "Magnets with a gap are untested, and on ten faces of other crystals ionisation energies were on average 0.8 eV too low in r²SCAN and 0.4 eV off in HSE06, and up to 1.7 and 1.1 too low. No slab in those tests had a U."}, "notes": ["Those differ slightly, which adds to the error of any difference between the runs, and can by itself fail a check.", "The slab was started in the crystal's magnetic order, and no other was tried at the face.", "The band edges are the crystal's own, and leave out the face's states in the gap.", "The moments are sizes, for each element's outermost atoms, however deep those lie. Each is within a sphere whose radius is about 0.4 of its atom's shortest bond, so a change in that bond at the face changes the value by that alone.", "The cut leaves half of one plane on each side, and a face that ends in a whole plane can have very different values.", "The cut breaks 20.3 Ba–O (2.92 to 2.95 Å) and 10.1 In–O (2.15 to 2.18 Å) bonds per nm², for the two new faces together.", "The slab is bare and stoichiometric. A learned potential (PET-OMat) chose its cut and starting positions, from which r²SCAN+U relaxed it, with its middle held. A reconstruction may have been missed.", "The remaining notes are on the crystal's structure and ground state.", "The gap in r²SCAN+U may be too narrow, but a U on Mo or W can also open a gap in a crystal that is really a metal.", "r²SCAN+U can choose the wrong magnetic order, or give one to a crystal that really has none.", "A U can give moments to a compound with one d electron that really has none, as it does the metal SrVO₃, and VO₂, whose ions really pair."], "caution": "Some of these results are doubtful; see the notes after them.", "values": {"surface_energy_J_per_m2": 0.67, "ionisation_energy_eV": 3.86, "electron_affinity_eV": 2.7, "gap_at_face_eV": 1.05, "empty_surface_states_below_conduction_bottom_eV": 0.11, "tensile_surface_stress_averaged_over_directions_N_per_m": 1.0, "outer_atoms_move_out_from_slab_middle_A": {"In": 0.13}, "moment_within_spheres_of_topmost_atoms_μB": {"Mo": 0.0}, "their_moment_within_spheres_in_the_crystal_μB": {"Mo": 0.52}}, "structure": {"cell": {"a": 5.887, "c": 8.165}, "sites": [["Ba", "4d", 0, 0.5, 0.25], ["In", "2a", 0, 0, 0], ["Mo", "2b", 0, 0, 0.5], ["O", "4e", 0, 0, 0.2667], ["O", "8h", 0.2579, 0.2579, 0]], "relaxed_in": "r²SCAN+U (U = 2.7 eV on Mo)", "starting_structure": "a calculated one from the Alexandria database", "slab": {"atoms": 100, "thickness_A": 23.9, "surface_cell": {"a": 5.83, "b": 10.16, "gamma": 90.6}}}, "ground_state": {"method": "r²SCAN+U", "program": "dft", "energy_above_hull_meV_per_atom": 0, "magnetic_order": "antiferromagnetic"}, "notes_on_the_results": {"notes": ["A calculation of the band edges in HSE06 failed.", "In the slab's middle, the orbitals that have a U started from the crystal's own filling. Near its faces they went on from a thinner slab's, which had started from that too. The free atoms were slightly shaken. Some or all of the outer Mo ions ended in another filling than the crystal's. The outer ions' other fillings weren't searched, and one may lie lower."]}, "run_times": {"this_property": ["The learned potential PET-OMat, first guess at the structure, which DFT may not use (20 atoms): 10 s on 4 vCPUs (AMD EPYC).", "The learned potential PET-OMat, screening and relaxations of candidate slabs, 4 runs: from 81 s (at most 96 atoms, 1 face) to 7.5 min (at most 200 atoms, 5 faces) on 16 vCPUs (AMD EPYC), summing to 15 min.", "r²SCAN+U relaxation in a fixed cell, 9 runs (spin-polarised): from 47 s (20 atoms, 48 k-points, 6 steps) to 9.1 min (100 atoms, 6 k-points, cell with vacuum, 9 steps) on 16 vCPUs (Intel Xeon), summing to 26 min.", "r²SCAN+U single point, 3 runs (20 atoms, spin-polarised): from 26 s (54 k-points) to 68 s (48 k-points) on 4 vCPUs (Intel Xeon), summing to 2.0 min.", "r²SCAN+U single point, 5 runs (cell with vacuum): from 34 s (40 atoms, 12 k-points) to 3.5 min (100 atoms, 8 k-points, spin-polarised) on 16 vCPUs (Intel Xeon), summing to 8.1 min.", "r²SCAN+U single point with band energies (100 atoms, 8 k-points, bands at 22 k-points, spin-polarised, cell with vacuum): 9.3 min on 16 vCPUs (Intel Xeon).", "r²SCAN+U single point with band energies (20 atoms, 32 k-points, bands at 1 k-point, spin-polarised): 17 s on 4 vCPUs (Intel Xeon).", "HSE06 single point (20 atoms, 32 k-points, spin-polarised): 31 s on 16 vCPUs (AMD EPYC).", "PBEsol+U single point, 2 runs (20 atoms, 8 k-points, spin-polarised): 10 to 11 s each on 4 vCPUs (AMD EPYC).", "PBEsol+U search for the lowest filling of the orbitals (20 atoms, 8 k-points, spin-polarised, light settings): 39 s on 4 vCPUs (AMD EPYC).", "HSE06 single point (20 atoms, 32 k-points, spin-polarised): 1.8 min on 16 vCPUs (AMD EPYC).", "HSE06 single point, unfinished (60 atoms, 6 k-points, spin-polarised, cell with vacuum): 20 h on 16 vCPUs (Intel Xeon).", "Together these used 336 vCPU-hours.", "These runs were for 3 cuts of its faces together."]}}